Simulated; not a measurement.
{"formula": "In2Se2S", "space_group": "I4_1md", "property": "surface energy and band edges", "of": {"face": "(1 0 1)", "terminations": ["half a plane of In, with S at 0.89 Å beneath it as cut", "half a plane of In, with 3 Se at 1.69 Å beneath it as cut"]}, "method": {"name": "r²SCAN+rVV10 on a slab, with HSE06 for the band edges that are marked so", "program": "dft", "known_error": "In our tests on ten faces, ionisation energies were on average 0.4 eV off in HSE06 and 0.8 in r²SCAN, and up to 1.1 and 1.7 too low (MgO), and seven faces' affinities 0.3 and 0.4 eV off on average, and up to 0.9 and 1.2; the surface energy is untested."}, "notes": ["The band edges given are the crystal's own.", "The surface stress is rough: in our test on one face of a metal, it went from 0.8 to 1.9 N/m with the mesh and the thickness.", "The cut leaves half of one plane on each side, and a face that ends in a whole plane can have very different values.", "The cut breaks 2.9 In–Se (2.60 to 2.65 Å) and 1.0 In–S (2.41 Å) bonds per nm², for the two new faces together.", "The slab's two sides differ, so its energy and stress are their means, and any pair of numbers is in the order of the terminations.", "The slab is bare and stoichiometric. A learned potential (PET-OMat) chose its cut and starting positions, from which r²SCAN+rVV10 relaxed it, with its middle held. A reconstruction may have been missed.", "The remaining notes are on the crystal's structure and ground state.", "The gap in r²SCAN+rVV10 is typically 20 to 30% too narrow, by our tests."], "caution": "Some of these results are doubtful; see the notes after them.", "structure": {"cell": {"a": 7.421, "c": 11.952}, "sites": [["In", "8b", 0, 0.2388, 0], ["Se", "8b", 0, 0.24, 0.2171], ["S", "4a", 0, 0, 0.6297]], "relaxed_in": "r²SCAN+rVV10", "starting_structure": "a calculated one from the Alexandria database", "slab": {"atoms": 60, "thickness_A": 18.9, "surface_cell": {"a": 7.95, "b": 13.17, "gamma": 94.5}}}, "values": {"mean_surface_energy_J_per_m2": 0.51, "ionisation_energy_eV": [6.3, 5.5], "electron_affinity_eV": [4.48, 3.67], "ionisation_energy_hse06_eV": [6.68, 5.72], "electron_affinity_hse06_eV": [4.33, 3.36], "work_function_eV": [5.36, 4.55], "mean_tensile_surface_stress_averaged_over_directions_N_per_m": 0.3, "outer_atoms_move_out_from_slab_middle_A": [{"In": -0.18}, {"In": 0.12}]}, "ground_state": {"method": "r²SCAN+rVV10", "program": "dft", "energy_above_hull_meV_per_atom": 86, "magnetic_order": "none"}, "notes_on_the_results": {"notes": ["Relaxing forms new Se–S bonds of 2.23 Å.", "It moves S atoms by up to 1.4 Å, so the values are of a face that has rearranged, and may no longer end as it was cut.", "The slab has next to no gap, because its faces have states of their own or charge passes between them. Moments or a larger reconstruction could open a gap and lower the energy.", "HSE06 was run on a mesh that is coarse for a slab with no gap, so its band edges are less sure.", "Another cut of this face, which the learned potential puts about as low or lower, wasn't calculated to the end or failed a check."]}, "run_times": {"this_property": ["The learned potential PET-OMat, first guess at the structure, which DFT may not use (10 atoms): 9 s on 4 vCPUs (AMD EPYC).", "The learned potential PET-OMat, screening and relaxations of candidate slabs, 3 runs (at most 128 atoms): from 68 s (1 face) to 6.0 min (12 faces) on 16 vCPUs, summing to 9.0 min.", "r²SCAN+rVV10 relaxation in a fixed cell, 7 runs (cell with vacuum): from 56 s (30 atoms, 6 k-points, 8 steps) to 6.2 min (60 atoms, 15 k-points, 6 steps) on 16 vCPUs (AMD EPYC), summing to 23 min.", "r²SCAN+rVV10 single point, 18 runs: from 24 s (30 atoms, 9 k-points, cell with vacuum) to 8.8 min (60 atoms, 35 k-points, cell with vacuum) on 16 vCPUs (AMD EPYC), summing to 42 min.", "r²SCAN+rVV10 single point, 5 runs: from 15 s (10 atoms, 45 k-points) to 38 s (20 atoms, 24 k-points) on 4 vCPUs (AMD EPYC), summing to 1.9 min.", "r²SCAN+rVV10 single point with band energies, 2 runs (bands at 17 k-points, cell with vacuum): 4.7 min (50 atoms, 42 k-points) and 6.8 min (60 atoms, 35 k-points) on 16 vCPUs (AMD EPYC).", "r²SCAN+rVV10 single point with band energies (10 atoms, 3×3×3 k-mesh, bands at 1 k-point): 12 s on 4 vCPUs (AMD EPYC).", "HSE06 single point with band energies (10 atoms, 3×3×3 k-mesh, bands at 2 k-points): 30 s on 16 vCPUs (AMD EPYC).", "HSE06 single point (40 atoms, 6 k-points, cell with vacuum): 55 min on 16 vCPUs (AMD EPYC).", "Together these used 38 vCPU-hours.", "These runs were for 5 cuts of its faces together."]}}